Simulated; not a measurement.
{"formula": "LaCuO2", "space_group": "R-3m", "property": "core-level shift in X-ray photoemission", "of": {"line": "O 1s", "reference": "IrO₂, in space group 136"}, "method": {"name": "r²SCAN without spin–orbit coupling, with a core electron taken out of one atom in a supercell of 64 atoms, and the valence electrons relaxed (ΔSCF). Our own script subtracts the reference crystal's result", "program": "VASP 6.6.1, with our DFT code and pydefect 0.10.1 for a charged supercell's images", "known_error": "In our tests on 16 lines of oxides with a gap, 11 shifts were 0.4 to 1.5 eV above the measured ones, by 1.1 on average, and the others, which were Ti's and those of the narrow-gap Bi₂O₂Se, were up to 0.8 below them."}, "notes": ["The hole leaves the supercell charged. The screening part includes a correction of +0.43 eV for its periodic images, with the electrons' permittivity of 4.2 to 4.8 that our DFT code gives in r²SCAN.", "Counted from the valence band's top, as the known error's measurements of such crystals are too, a shift tells as much of that top as of the atom's charge. Counted from the Fermi level, as most spectra are, the line would lie higher by up to that top's real distance from the conduction band. The top is r²SCAN's, whose error differs between kinds of state, so a small shift between two crystals with unlike tops may be the functional's.", "A positive shift is a higher binding energy than the reference's. The initial-state part is from the level's depth in the ground state, and the screening part is positive where the hole is screened less well than in the reference. Satellites, vibrations and surfaces are left out.", "The level's depth is from the crystal's own cell, and the screening part from two runs of the supercell with the same settings, with the hole and without. There the hole's atom is a species of its own, and the others may have softer PAW files.", "The reference was calculated at its measured structure.", "The remaining notes are on the crystal's structure and ground state.", "r²SCAN binds monovalent Cu in oxides too weakly against divalent Cu and the metal, by about 0.1 eV for each Cu atom in our test against measurement. So it makes Cu₂O unstable against CuO and Cu, though the real one is stable.", "r²SCAN puts Cu's and Ag's filled d levels too high, so such a compound's gap is typically 0.8 to 1.5 eV too narrow, and can close."], "values": {"binding_energy_from_the_valence_band_top_eV": 528.9, "binding_energy_shift_eV": -1.1, "initial_state_part_eV": -2.39, "screening_part_eV": 1.29, "counted_from": "the valence band's top", "reference_counted_from": "the Fermi level"}, "structure": {"cell": {"a": 3.852, "c": 16.89}, "sites": [["La", "3a", 0, 0, 0], ["Cu", "3b", 0, 0, 0.5], ["O", "6c", 0, 0, 0.3937]], "relaxed_in": "r²SCAN", "starting_structure": "a measured one from the Crystallography Open Database"}, "ground_state": {"method": "r²SCAN", "program": "our DFT code", "energy_above_hull_meV_per_atom": 19, "magnetic_order": "none"}, "run_times": {"this_property": ["Our DFT code, r²SCAN DFPT permittivity and Born charges with their ground state (4 atoms, 256 k-points, 256-point k-mesh for the field's response in a reduced basis): 2.3 min on 4 vCPUs (Intel Xeon).", "pydefect, image-charge correction: 2 s on 4 vCPUs (AMD EPYC).", "Its runs, timed or not, include those on its reference."]}}